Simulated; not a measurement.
{"formula": "LuTaO4", "space_group": "I4_1/a", "property": "point defect", "of": {"defect": "interstitial O"}, "method": {"name": "HSE06 supercell at one k-point, with the atoms held where r²SCAN left them after a search in PBEsol, and corrected for its size", "program": "VASP 6.6.1, with our DFT code for the band gap and the permittivities, and pydefect 0.10.1 for the correction"}, "notes": ["Charges from +2 to −2 were calculated, in a supercell of 60 atoms whose images lie 9.7 Å apart. There, at one mean-value k-point, away from Γ, VASP relaxed 16 defect structures with PBEsol, and then, with r²SCAN, the best at each charge that the defect held. A relaxation stops, often at its first step in the second functional, once it is predicted to gain under 4 meV more in the first or 8 meV in the second, and that gain is counted. One that runs out of steps may have up to 50 meV left. The size correction (after Kumagai and Oba) uses a static permittivity of 16 to 25 by axis.", "Only its likeliest places were calculated, so a lower one may have been missed. Only the nearest neighbours are listed, so longer bonds may be left out.", "In such a compound of Ta, HSE06's gap may be too wide as well as too narrow, and the levels' depths err with it.", "The remaining notes are on the crystal's structure and ground state.", "In a wide-gap oxide of Ti, V, Nb, Ta, Mo or W, the gap in r²SCAN is typically 0 to 15% below the measured edge of absorption, by our tests."], "caution": "Some of these results are doubtful; see the notes after them.", "structure": {"origin_choice": 2, "cell": {"a": 5.134, "c": 10.794}, "sites": [["Lu", "4a", 0, 0.25, 0.125], ["Ta", "4b", 0, 0.25, 0.625], ["O", "16f", 0.1848, 0.0007, 0.2834]], "relaxed_in": "r²SCAN", "starting_structure": "a guess, made by putting other elements into another crystal's structure, and relaxing or resizing it with learned potentials"}, "values": {"host_band_gap_eV": 6.01, "stable_charges": [2, 0, -2], "transition_levels": [{"charges": "+2/0", "above_valence_band_eV": 0.87, "below_conduction_band_eV": 5.13}, {"charges": "0/-2", "above_valence_band_eV": 2.51, "below_conduction_band_eV": 3.5}]}, "ground_state": {"method": "r²SCAN", "program": "our DFT code", "energy_above_hull_meV_per_atom": 14, "magnetic_order": "none"}, "notes_on_the_results": {"notes": ["VASP then ran HSE06 on five of the defect's structures and on the perfect cell, with the atoms held. Those are the states that were stable in r²SCAN or might become so, and the hybrid hasn't tested any other charge. The valence-band top is the perfect cell's highest level, moved by r²SCAN's step from its k-point to the true top, and the gap of 6.0 eV is HSE06's by our DFT code. These values leave out spin–orbit coupling, which narrows the ground state's gap by 0.05 eV.", "As the Fermi level rises through the gap, the defect's charge goes from +2 to 0, then −2. (+2/0) lies 0.87 eV above the valence-band top and 5.13 eV below the conduction-band bottom. It takes more than one electron at once (negative U), and there the charge +1 lies 0.27 eV higher. (0/−2) lies 2.51 eV above the valence-band top and 3.50 eV below the conduction-band bottom. It takes more than one electron at once (negative U), and there the charge −1 lies 0.16 eV higher.", "Counting from the valence-band top, the study from r²SCAN's energies, in the same gap, has (+2/+1) at 0.79 eV; (+1/0) at 0.87 eV; (0/−2) at 2.41 eV.", "At a charge of −2, it has 2 Ta at 2.02 to 2.05 Å, 3 O at 2.36 to 2.41 Å and 2 Lu at 2.49 to 2.54 Å, and 2 O atoms have moved 0.7 to 0.8 Å away from it. At a charge of 0, it has 1 O at 1.50 Å. At a charge of +2, it has 2 O at 1.46 to 1.51 Å.", "At a charge of +1, HSE06 leaves a force of 1.4 eV/Å, net of any in the perfect cell, on an atom of a localised state that misses being stable by 0.27 eV, so that state might gain up to some tenths of an eV by relaxing.", "The remaining notes are on the crystal's structure and ground state.", "The crystal lies 14 meV per atom above another structure of this formula, one from the Materials Project in space group P2/c."], "on_the_method": {"known_error": "This sort of defect wasn't checked systematically, but donors' levels deeper than 0.1 eV were 0.3 eV from measured ones on average, and anion vacancies' 0.5 eV."}}, "run_times": {"this_property": ["Our DFT code, r²SCAN single point (12 atoms, 75 k-points): 9 s on 4 vCPUs (Intel Xeon).", "Our DFT code, HSE06 single point with band energies (12 atoms, 32 k-points, bands at 2 k-points): 15 s on 16 vCPUs (AMD EPYC).", "Our DFT code, r²SCAN single point with band energies (12 atoms, 128 k-points, bands at 4 k-points): 12 s on 4 vCPUs (Intel Xeon).", "Our DFT code, r²SCAN DFPT Γ-point phonons, permittivity and Born charges with their ground state (12 atoms, 75 k-points, further k-points of its own for the field's response): 17 s on 16 vCPUs (AMD EPYC).", "pydefect, finite-size charge corrections, 19 runs: 2 to 3 s each on 4 vCPUs, summing to 41 s.", "Its runs, timed or not, include those on the perfect crystal, and the semilocal search for the defect's structures."]}}